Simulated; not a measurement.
{"formula": "Cd4B6O13", "space_group": "I-43m", "property": "effective masses", "method": {"name": "r²SCAN without spin–orbit coupling or phonons, as the bare bands' conductivity masses, averaged over each edge's carriers at 300 K", "program": "The DFT code and BoltzTraP2 26.3.1", "known_error": "We have no test on bands as narrow as its holes', whose masses depend strongly on the functional, and whose real carriers often hop as small polarons, while in our tests the electrons' masses of 12 semiconductors were 8% off HSE06's."}, "notes": ["The distance to the next band is the least at one k-point, among the states within 0.1 eV of the edge.", "The remaining notes are on the crystal's structure and ground state.", "The gap in r²SCAN is typically 20 to 30% too narrow, by our tests."], "structure": {"cell": {"a": 7.806}, "sites": [["Cd", "8c", 0.1586, 0.1586, 0.1586], ["B", "12d", 0.25, 0.5, 0], ["O", "2a", 0, 0, 0], ["O", "24g", 0.1462, 0.1462, 0.4387]], "relaxed_in": "r²SCAN", "starting_structure": "a calculated one from the Materials Project"}, "values": {"electron_mass_mₑ": 0.58, "electron_density_of_states_mass_mₑ": 0.56, "effective_density_of_conduction_states_at_300_K_per_cm3": 1.1e+19, "conduction_bottom_at": "Γ", "distance_to_the_next_conduction_band_eV": 3.78, "hole_mass_mₑ": 7.5, "hole_density_of_states_mass_mₑ": 22, "effective_density_of_valence_states_at_300_K_per_cm3": 2.5e+21, "valence_top_at": "N", "distance_to_the_next_valence_band_eV": 0.0}, "ground_state": {"method": "r²SCAN", "program": "dft", "energy_above_hull_meV_per_atom": 24, "magnetic_order": "none"}, "run_times": {"this_property": ["r²SCAN single point with band energies (23 atoms, 32 k-points, bands at 16 k-points): 35 s on 4 vCPUs (Intel Xeon).", "r²SCAN single point with band energies, 4 runs (23 atoms, 32 k-points): from 10 s (bands at 91 k-points) to 63 s (bands at 320 k-points) on 16 vCPUs, summing to 2.6 min.", "BoltzTraP2, band interpolation and Boltzmann transport (23 atoms, 7 bands, 231 irreducible k-points): 5 s on 4 vCPUs (AMD EPYC).", "Together these used 44 vCPU-minutes."]}}